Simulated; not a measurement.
{"formula": "Hf4Co2Al5", "space_group": "P2/m", "property": "orbital make-up of the electronic states", "method": {"name": "r²SCAN, with Löwdin's projections of the states", "program": "our DFT code", "known_error": "In our tests on 61 crystals, our DFT code and VASP agreed within 0.05 eV on a centre and 1 point on a share nine times in ten, but another choice of orbitals often changes a share by 10 to 60% of itself, and typically moves a centre by 0.1 eV, or by 0.3 for an early metal's d and 0.7 for a metal's p."}, "notes": ["Our DFT code projects the states on free atoms' orbitals, made orthogonal by Löwdin's method, and our own script averages over energy, so counts and shares are approximate.", "A shell's centre is the mean energy of the middle 80% of its filled states, over all its element's atoms, and its marks are the means around their 10% and 90% points. Its count includes its share of the bonds, so a formally empty shell has one too.", "Energies are from the Fermi level, and states are counted down to −12 eV, or −17 for Hf 5d and Al 3p. A shell may have gaps between its marks, so its centre is a mean and needn't be a level. Weight in a distant band can pull a mark far out, and the centre too.", "Densities of states are of both spins, and are converged to about 5%, except beside narrow peaks and in dips. Those at the Fermi level are averaged over about 0.1 eV, so beside a steep edge they take in its tail.", "The rest of the states lies in shells that aren't named, such as most elements' outer s, or in no orbital, as between the atoms. Most metals' empty p shells aren't projected on, so their neighbours' counts and shares take in part of that weight.", "These states are calculated without spin–orbit coupling, which would split Hf 5d.", "The remaining notes are on the crystal's structure and ground state.", "r²SCAN puts the magnetic metals Cr, Fe and Co too low in energy beside many of their compounds, so one that has been made can seem unstable, most of all where that element is among its competing phases.", "r²SCAN can give a metal moments that are too large, or that the real one lacks, and can choose the wrong order."], "structure": {"cell": {"a": 6.941, "b": 3.143, "c": 8.733, "beta": 94.25}, "sites": [["Hf", "2m", 0.2758, 0, 0.5563], ["Hf", "2m", 0.3287, 0, 0.1358], ["Co", "2n", 0.4275, 0.5, 0.3587], ["Al", "1b", 0, 0.5, 0], ["Al", "2n", 0.0491, 0.5, 0.3155], ["Al", "2n", 0.3205, 0.5, 0.8461]], "relaxed_in": "r²SCAN", "starting_structure": "a calculated one from the Alexandria database"}, "values": {"filled_shells": {"Hf 5d": {"electrons_per_atom": 3.2, "centre_eV": -2.35, "lower_mark_eV": -5.0, "upper_mark_eV": -0.5}, "Co 3d": {"electrons_per_atom": 7.8, "centre_eV": -2.19, "lower_mark_eV": -3.5, "upper_mark_eV": -1.0}, "Al 3p": {"electrons_per_atom": 2.3, "centre_eV": -2.94, "lower_mark_eV": -6.7, "upper_mark_eV": -0.6}}, "states_at_the_fermi_level_per_eV_per_atom": 0.36, "mean_states_per_eV_per_atom_in_ranges_from_the_fermi_level": {"−1.5 to 0 eV": 0.74, "−0.3 to 0 eV": 0.52, "0 to 0.3 eV": 0.33, "0 to 1.5 eV": 0.47}, "shares_at_the_fermi_level_percent": {"Hf 5d": 48, "Al 3p": 27, "Co 3d": 17, "the rest": 9}, "states_at_the_fermi_level_per_eV_per_atom_of_its_element": {"Hf 5d": 0.48, "Co 3d": 0.33, "Al 3p": 0.22}}, "ground_state": {"method": "r²SCAN", "program": "our DFT code", "energy_above_hull_meV_per_atom": 109, "magnetic_order": "antiferromagnetic"}, "notes_on_the_results": {"notes": ["Within 1.5 eV of the Fermi level the density of states, per eV and atom and averaged over about 0.1 eV, is highest (1.29) at the lower end of that range. Within 1.5 eV of the Fermi level it is lowest (0.32) at +0.10 eV."]}, "run_times": {"this_property": ["Our DFT code, r²SCAN single point with density of states (22 atoms, 176 k-points, 882-point k-mesh for the density of states, spin-polarised): 9.9 min on 16 vCPUs (Intel Xeon)."]}}